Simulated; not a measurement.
{"formula": "Ba2ZnWO6", "space_group": "Fm-3m", "property": "relaxed structure and ground state", "method": {"name": "PBE+D3", "program": "dft", "in_general": "The crystal is relaxed with density functional theory in a plane-wave PAW code, using PBE+D3, with spin. That is PBE, a GGA functional, with the D3(BJ) correction for dispersion forces. DFT starts from a learned potential's guess (PET-MAD or PET-OMat) where that lies near the starting structure, and from the starting structure too where the guess goes far. A few collinear magnetic orders are tried wherever a moment survives, and the relaxation keeps the starting symmetry unless such an order lowers it. All this is at 0 K, for perfectly ordered crystals, without zero-point energy, spin–orbit coupling or a Hubbard U."}, "values": {"volume_Å3_per_atom": 13.48, "density_g_per_cm3": 7.63, "formation_energy_eV_per_atom": -2.52, "band_gap_eV": 3.05, "least_direct_gap_eV": 3.15, "magnetic_order": "none"}, "structure": {"cell": {"a": 8.14}, "sites": [["Ba", "8c", 0.25, 0.25, 0.25], ["Zn", "4a", 0, 0, 0], ["W", "4b", 0.5, 0.5, 0.5], ["O", "24e", 0.2623, 0, 0]], "relaxed_in": "PBE+D3", "starting_structure": "a calculated one from the Materials Project", "before_relaxation": {"space_group": "Fm-3m", "cell": {"a": 8.261}, "sites": [["Ba", "8c", 0.25, 0.25, 0.25], ["Zn", "4a", 0, 0, 0], ["W", "4b", 0.5, 0.5, 0.5], ["O", "24e", 0.2623, 0, 0]]}}, "notes_on_the_results": {"notes": ["Relaxed Ba₂ZnWO₆: space group Fm-3m, 10 atoms in the primitive cell, 13.48 Å³ per atom, 7.63 g/cm³", "Neighbours: Ba has 12 O at 2.88 Å [BaO₁₂ cuboctahedron]. Zn has 6 O at 2.13 Å [ZnO₆ octahedron]. W has 6 O at 1.94 Å [WO₆ octahedron]. O has 1 W at 1.94 Å, 1 Zn at 2.13 Å (W–O–Zn 180°) and 4 Ba at 2.88 Å. The shortest Ba–Zn distance is 3.52 Å and Ba–W 3.52 Å.", "Formation energy: −2.520 eV per atom, from bcc Ba (space group Im-3m), hcp Zn (space group P6_3/mmc), bcc W (space group Im-3m) and O₂ molecules.", "Magnetism: no moments survive from a start with parallel spins.", "Band gap (PBE+D3): 3.05 eV, indirect, from a point near k = (0.44, 0.44, 0.05) to X. The least direct gap is 3.15 eV, at X. Here k is in the reciprocal axes of the conventional cell."]}, "run_times": {"this_calculation": ["PBE+D3 single point, 2 runs (10 atoms): 3 s (7×7×7 k-mesh) and 4 s (4×4×4 k-mesh, spin-polarised) on 4 vCPUs.", "PBE+D3 relaxation (10 atoms, 4×4×4 k-mesh, 4 steps): 6 s on 4 vCPUs (Intel Xeon).", "PBE+D3 single point with band energies, 3 runs (10 atoms, 4×4×4 k-mesh): from 3 s (bands at 23 k-points) to 6 s (bands at 17 k-points) on 4 vCPUs, summing to 14 s.", "s-dftd3, D3 dispersion energies at several volumes (10 atoms): 1 s on 4 vCPUs (AMD EPYC).", "Together these used 1.9 vCPU-minutes."]}}